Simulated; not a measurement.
{"formula": "C10H12S3", "space_group": "C2/m", "property": "spin–orbit splittings at the band edges", "method": {"name": "r²SCAN with spin–orbit coupling", "program": "dft", "known_error": "In our tests on 11 semiconductors with no atom heavier than tellurium, r²SCAN's split-off energies were typically 5% under the measured ones (in Carrier and Wei, arXiv:cond-mat/0403409), while its gaps are usually too narrow, and its spin splittings have had only one test against measurement (Sakano et al., arXiv:1205.3005)."}, "notes": ["The bands, and so the gap, were made self-consistent with spin–orbit coupling, with no atom moved.", "The crystal has an inversion, which with time reversal keeps every level twofold, so no band's spins are split.", "Coordinates of k are in the reciprocal axes of the conventional cell.", "The remaining notes are on the crystal's structure and ground state.", "In a crystal of molecules, the gap in r²SCAN+rVV10 was typically 35 to 45% narrower than by G₀W₀ in our tests."], "values": {"r²SCAN_gap_without_the_coupling_eV": 2.18, "r²SCAN_gap_with_the_coupling_eV": 2.18, "valence_top_at": "zone-boundary point k = (1, 0, 0)", "conduction_bottom_at": "zone-boundary point k = (1, 0, −0.5)", "valence_spin_splitting_meV": 0, "valence_spin_splitting_coefficient_α_eV_Å": 0, "conduction_spin_splitting_meV": 0, "conduction_spin_splitting_coefficient_α_eV_Å": 0}, "structure": {"cell": {"a": 14.017, "b": 11.135, "c": 7.898, "beta": 125.35}, "sites": [["C", "4i", 0.1384, 0, 0.2652], ["C", "4i", 0.3329, 0, 0.2435], ["C", "8j", 0.1299, 0.2171, 0.2508], ["C", "8j", 0.156, 0.3371, 0.2017], ["C", "8j", 0.1741, 0.1112, 0.2314], ["C", "8j", 0.2434, 0.3881, 0.8325], ["H", "4i", 0.3895, 0, 0.19], ["H", "4i", 0.3903, 0, 0.4136], ["H", "8j", 0.1076, 0.4072, 0.2174], ["H", "8j", 0.1318, 0.3378, 0.0428], ["H", "8j", 0.1889, 0.3075, 0.7715], ["H", "8j", 0.2057, 0.1172, -0.0025], ["H", "8j", 0.2494, 0.3579, 0.3059], ["S", "4i", 0.0428, 0, 0.3405], ["S", "8j", 0.0402, 0.21, 0.3294]], "relaxed_in": "r²SCAN+rVV10", "starting_structure": "a measured one from the Crystallography Open Database"}, "ground_state": {"method": "r²SCAN+rVV10", "program": "dft", "energy_above_hull_meV_per_atom": 96, "magnetic_order": "none"}, "notes_on_the_results": {"notes": ["Without the coupling, the valence edge at the zone-boundary point k = (1, 0, 0) has three levels within 286 meV. With it, the second pair of levels there lies 87 meV lower than the first, and the third 288 meV lower. The closest fit to one threefold level has a split-off energy of 17 meV. That doesn't count as a value, since unrelated levels can fit so small an energy by chance.", "Without the coupling, the conduction edge isn't a threefold level that lies clear of the other bands, so it gets no split-off energy.", "The remaining notes are on the crystal's structure and ground state.", "Its volume ends 6% smaller than in the measured structure from which it began. The calculation leaves out thermal and zero-point expansion."]}, "run_times": {"this_property": ["r²SCAN single point, 2 runs (50 atoms): 5 s (24 k-points) and 9 s (105 k-points) on 16 vCPUs (AMD EPYC).", "r²SCAN single point with band energies, 2 runs (50 atoms, 24 k-points): 8 s (bands at 32 k-points) and 13 s (bands at 67 k-points) on 16 vCPUs (AMD EPYC).", "r²SCAN+SOC single point with band energies (50 atoms, 24 k-points, with a search for the band edges over many further k-points): 17 s on 16 vCPUs (AMD EPYC).", "Together these used 14 vCPU-minutes."]}}